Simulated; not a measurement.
{"formula": "La2CuO4", "space_group": "Cmce", "property": "Bader charges", "method": {"name": "r²SCAN, with Bader's analysis of the density", "program": "our DFT code", "known_error": "In our tests on over 100 crystals, our DFT code's and VASP's mean charges of an element differed by 0.01 e in the median, and by about 0.3 e at most, in perchlorates, where our DFT code's match a calculation with all the electrons."}, "notes": ["Sites are numbered by element in the order of the structure's list, and are given only where an element's atoms differ by 0.05 e or more.", "A Bader charge is not an oxidation state: in a salt it's usually smaller, and in an alloy it also counts how the atoms share the space.", "Our own script averages the atoms' charges, and gives any maximum of the density on a bond between two like atoms of a non-metal or metalloid to those atoms.", "The remaining notes are on the crystal's structure and ground state.", "A real form can lie above another if it is made at high pressure or temperature. DFT can also misrank two forms, as r²SCAN puts rutile above anatase, and hcp Co above bcc.", "r²SCAN can choose the wrong magnetic order, or give one to a crystal that really has none."], "caution": "The crystal's structure or ground state is in some doubt; see the notes after the results.", "structure": {"cell": {"a": 5.313, "b": 13.168, "c": 5.447}, "sites": [["La", "8f", 0, 0.1389, 0.4888], ["Cu", "4a", 0, 0, 0], ["O", "8e", 0.25, 0.4911, 0.25], ["O", "8f", 0, 0.1858, 0.0508]], "relaxed_in": "r²SCAN", "starting_structure": "a measured one from the Crystallography Open Database"}, "values": {"mean_charges_e": {"La": 2.1, "Cu": 1.13, "O": -1.33}, "charges_of_unlike_sites_e": {"O1": -1.28, "O2": -1.39}, "mean_basin_volumes_Å3": {"La": 18.1, "Cu": 8.4, "O": 12.7}}, "ground_state": {"method": "r²SCAN", "program": "our DFT code", "energy_above_hull_meV_per_atom": 25, "magnetic_order": "antiferromagnetic"}, "notes_on_the_results": {"notes": ["The remaining notes are on the crystal's structure and ground state.", "The crystal lies 25 meV per atom above another structure of this formula, one from the Materials Project in space group I4/mmm.", "Without a U, the gap in r²SCAN of a compound with moments on an open d shell can be several times too narrow."]}, "run_times": {"this_property": ["Our DFT code, r²SCAN single point with Bader charges (14 atoms, 200 k-points, spin-polarised): 17 s on 16 vCPUs (AMD EPYC)."]}}